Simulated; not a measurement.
{"formula": "CrSnSe2", "space_group": "R-3m", "property": "Bader charges", "method": {"name": "r²SCAN, with Bader's analysis of the density", "program": "our DFT code", "known_error": "In our tests on over 100 crystals, our DFT code's and VASP's mean charges of an element differed by 0.01 e in the median, and by about 0.3 e at most, in perchlorates, where our DFT code's match a calculation with all the electrons."}, "notes": ["A Bader charge is not an oxidation state: in a salt it's usually smaller, and in an alloy it also counts how the atoms share the space.", "Our own script averages the atoms' charges, and gives any maximum of the density on a bond between two like atoms of a non-metal or metalloid to those atoms.", "Electrons between the atoms, as in an electride, count as an atom's unless the density has a maximum there.", "The values leave out spin–orbit coupling.", "The remaining notes are on the crystal's structure and ground state.", "Without a U, r²SCAN can turn an insulating sulfide or selenide with moments into a metal, as r²SCAN did GaV₄S₈ in our tests, though most such metals had no gap in HSE06 either.", "r²SCAN can give a metal moments that are too large, or that the real one lacks, and can choose the wrong order."], "caution": "The crystal's structure or ground state is in some doubt; see the notes after the results.", "values": {"mean_charges_e": {"Cr": 1.24, "Sn": 0.41, "Se": -0.82}, "mean_basin_volumes_Å3": {"Cr": 10.2, "Sn": 31.5, "Se": 26.8}}, "structure": {"cell": {"a": 3.562, "c": 26}, "sites": [["Cr", "3a", 0, 0, 0], ["Sn", "3b", 0, 0, 0.5], ["Se", "6c", 0, 0, 0.388]], "relaxed_in": "r²SCAN", "starting_structure": "a calculated one from the Alexandria database"}, "ground_state": {"method": "r²SCAN", "program": "our DFT code", "energy_above_hull_meV_per_atom": 81, "magnetic_order": "antiferromagnetic", "kind_of_order_is_decided_in_this_method": false}, "notes_on_the_results": {"notes": ["The remaining notes are on the crystal's structure and ground state.", "The magnetic order is undecided, since the lowest states are too close to rank with confidence.", "In its magnetic order, a distortion strains the crystal by up to 1.3% and shifts atoms by up to 0.04 Å, which is averaged out in the structure that is given."]}, "run_times": {"this_property": ["Our DFT code, r²SCAN single point with Bader charges (16 atoms, 800 k-points, spin-polarised): 4.8 min on 16 vCPUs (AMD EPYC)."]}}